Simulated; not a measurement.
{"formula": "YPdGe", "space_group": "Imm2", "property": "electric field gradients and quadrupole couplings", "method": {"name": "r²SCAN", "program": "our DFT code", "known_error": "In our tests on 74 crystals, 83 quadrupole couplings of various elements lay typically 10% from the measured ones, and within 25% four times in five, though small ones can be far off."}, "notes": ["The gradients are for atoms at rest. Vzz is the tensor's principal value of largest size. A coupling is the size of eQVzz/h, for the isotope's tabulated quadrupole moment Q (Stone, IAEA, INDC(NDS)-0833, 2021). A site's number counts its element's sites in the structure's order."], "caution": "Some of these results are doubtful; see the notes after them.", "values": {"sites": {"Y1": {"Vzz_1e21_V_per_m2": -1.31, "asymmetry": 0.94}, "Y2": {"Vzz_1e21_V_per_m2": 1.48, "asymmetry": 0.04}, "Y3": {"Vzz_1e21_V_per_m2": 0.66, "asymmetry": 0.01}, "Y4": {"Vzz_1e21_V_per_m2": 2.42, "asymmetry": 0.29}, "Pd1": {"Vzz_1e21_V_per_m2": 14.1, "asymmetry": 0.11, "isotope": "105Pd", "quadrupole_coupling_size_MHz": 226, "highest_NQR_line_MHz": 67.5}, "Pd2": {"Vzz_1e21_V_per_m2": 8.62, "asymmetry": 0.21, "isotope": "105Pd", "quadrupole_coupling_size_MHz": 138, "highest_NQR_line_MHz": 40.9}, "Pd3": {"Vzz_1e21_V_per_m2": 4.56, "asymmetry": 0.42, "isotope": "105Pd", "quadrupole_coupling_size_MHz": 72.7, "highest_NQR_line_MHz": 21.1}, "Ge1": {"Vzz_1e21_V_per_m2": 8.31, "asymmetry": 0.02, "Vzz_axis": "at 69° to its shortest bond (to Pd)", "isotope": "73Ge", "quadrupole_coupling_size_MHz": 39.4, "highest_NQR_line_MHz": 6.56}, "Ge2": {"Vzz_1e21_V_per_m2": 5.47, "asymmetry": 0.08, "Vzz_axis": "at 77° to its shortest bond (to Pd)", "isotope": "73Ge", "quadrupole_coupling_size_MHz": 25.9, "highest_NQR_line_MHz": 4.32}, "Ge3": {"Vzz_1e21_V_per_m2": 10.2, "asymmetry": 0.21, "Vzz_axis": "towards a neighbouring Ge", "isotope": "73Ge", "quadrupole_coupling_size_MHz": 48.5, "highest_NQR_line_MHz": 8.06}}}, "structure": {"cell": {"a": 4.379, "b": 21.073, "c": 7.587}, "sites": [["Y", "2a", 0, 0, 0], ["Y", "2b", 0, 0.5, 0.0838], ["Y", "4d", 0, 0.1665, 0.0839], ["Y", "4d", 0, 0.3327, 0.0083], ["Pd", "4d", 0, 0.0719, 0.3725], ["Pd", "4d", 0, 0.233, 0.7164], ["Pd", "4d", 0, 0.396, 0.3768], ["Ge", "4d", 0, 0.0944, 0.7044], ["Ge", "4d", 0, 0.2647, 0.3872], ["Ge", "4d", 0, 0.4356, 0.7038]], "relaxed_in": "r²SCAN", "starting_structure": "a calculated one from the Materials Project"}, "ground_state": {"method": "r²SCAN", "program": "our DFT code", "energy_above_hull_meV_per_atom": 0, "magnetic_order": "none"}, "notes_on_the_results": {"notes": ["By Löwdin's projections, Ge1's p orbital along the axis of Vzz holds 1.00 electrons, and the two across it 1.11 each on average; Ge2's p orbital along the axis of Vzz holds 1.05 electrons, and the two across it 1.11 each on average; Ge3's p orbital along the axis of Vzz holds 0.90 electrons, and the two across it 1.12 each on average. These counts move charge from anions to cations, so they compare only between sites with like neighbours, and to about 0.03 electron. In our tests such counts followed large changes of a gradient, but not always those of about 10%.", "The gradient at Pd1, Pd2 and Pd3 is what is left of large parts that cancel. In our repeats of gradients over 0.3 × 10²¹ V/m² that passed our other checks, our DFT code's and VASP's sizes differed by over a quarter at 3 of 36 sites of Pd and 12 of 55 of Pt.", "At Y1, Y2, Y3, Y4, Pd1, Pd2 and Pd3, a coarser mesh of k-points may change the gradient by up to a quarter, or by 0.04 × 10²¹ V/m² where it is small.", "Where the asymmetry is near 1, Vzz's sign and axis say little."]}, "run_times": {"this_property": ["Our DFT code, r²SCAN single point with electric field gradients, 2 runs (18 atoms): 29 s (288 k-points) and 57 s (675 k-points) on 16 vCPUs (AMD EPYC).", "Our DFT code, r²SCAN single point (18 atoms, 288 k-points): 38 s on 16 vCPUs (AMD EPYC).", "Together these used 33 vCPU-minutes."]}}